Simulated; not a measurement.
{"material": "amorphous Sc₀.₇Ba₀.₃O₀.₈₂N₀.₃₅ on AlGaAs₂", "family": "amorphous insulators on silicon, germanium and other cubic channels", "design": {"channel": "AlGaAs2", "host": "Sc", "guest": "Ba", "share": 0.3, "nitrogen": 0.3}, "what": "one cell of amorphous Sc₀.₇Ba₀.₃O₀.₈₂N₀.₃₅", "formula": "Ba14Sc33N17O38", "method": "Quenched from the melt with the learned potential PET-MAD, which also gave the vibrations, and relaxed with its cell in r²SCAN (our DFT code). The gap with vibrations is from one snapshot, so its difference from the gap at rest is noisy. A gap is at Γ. It passes over one filled level for every 20 anions, and up to as many empty ones that are spread over fewer than ten atoms. Our DFT code is version 0.2.0, and VASP is version 6.6.1, in our patched build r10. PET-MAD gives forces in two ways, as the gradient of its energy and by a quicker direct prediction, which needn't agree with it. This cell was quenched with the gradient, and the glasses in the method's own check against measurements with the direct forces. The optical permittivity is from r²SCAN in VASP.", "check_against_measurements": {"summary": "This method failed its check, against internal photoemission from one group on 12 channels and photoemission from seven groups on silicon. Between channels, a change in the insulator's conduction edge over the channel's valence edge was 0.68 eV off (root mean square), where 0.5 was allowed and predicting no change gives 0.70. A change of insulator was 0.69 eV off for electrons, against 0.64, and 0.87 for holes, against 0.92. Without silica, both were about twice as far off as predicting no change. Against internal photoemission, the conduction edges of insulators other than silica lay 0.5 eV too low on silicon, on average, and 0.5 eV too high on germanium. Barriers for holes were 0.7 eV too high on average, and Al₂O₃'s and HfO₂'s on silicon 0.9 to 2.3 eV too high. Nine of the alloy channels weren't compared, SiGe among them. The channel's gap, which the barrier for electrons subtracts, is unchecked, as are the density, the permittivity and the bonds.", "properties": {}}, "caveats": ["By our own rule, a cell is partly crystallised if its cations' strongest Bragg peak is over half a perfect crystal's. Glassy ones have 0.15 to 0.4 of it, and some lie between.", "The hybrid's gaps of these glasses can miss those of real films by about 2 eV either way. Silica's is 9.9 eV against a measured 8.9 (Afanas'ev and Stesmans, 2000)."], "quench_ps": 13.8, "partly_crystallised": false, "density_g_cm3": 4.208, "optical_permittivity_zz": 4.5, "gap_ev": {"r2scan": 2.567, "hse06": 3.27, "dielectric_dependent_pbe0": 3.803, "dielectric_dependent_pbe0_with_vibrations": 3.801}, "cations": {"Ba": {"anions_around": 5.357, "median_bond_angstrom": 2.747}, "Sc": {"anions_around": 5.03, "median_bond_angstrom": 2.11}}, "largest_force_left_ev_angstrom": 0.023, "structure_from_learned_potential": {"lattice_angstrom": [[11.962, 0.0, 0.0], [0.0, 11.962, 0.0], [0.0, 0.0, 11.962]], "sites_fractional": [["Sc", 0.7718, 0.8545, 0.6095], ["Sc", 0.4128, 0.7801, 0.37], ["Sc", 0.888, 0.3299, 0.6712], ["N", 0.7986, 0.6796, 0.5294], ["Sc", 0.6348, 0.95, 0.8383], ["Sc", 0.6703, 0.4206, 0.6178], ["N", 0.7655, 0.9576, 0.7403], ["N", 0.7349, 0.8991, 0.9716], ["N", 0.3929, 0.2236, 0.7428], ["Sc", 0.225, 0.8206, 0.1501], ["Ba", 0.4165, 0.2007, 0.9674], ["Ba", 0.0791, 0.3222, 0.9357], ["O", 0.1696, 0.9795, 0.1514], ["O", 0.9747, 0.8454, 0.9978], ["Ba", 0.5655, 0.6442, 0.7617], ["O", 0.0564, 0.5998, 0.679], ["O", 0.2348, 0.4889, 0.4826], ["Ba", 0.394, 0.9112, 0.6577], ["Sc", 0.8588, 0.9135, 0.0927], ["O", 0.7997, 0.7615, 0.1537], ["O", 0.5152, 0.9841, 0.0865], ["O", 0.0557, 0.2087, 0.1939], ["Sc", 0.1433, 0.5639, 0.3385], ["Sc", 0.3821, 0.395, 0.7739], ["Sc", 0.5189, 0.2487, 0.2432], ["O", 0.1917, 0.9684, 0.6904], ["Ba", 0.0267, 0.3217, 0.3811], ["Sc", 0.5604, 0.4813, 0.3763], ["O", 0.4289, 0.6064, 0.3621], ["N", 0.3673, 0.1599, 0.2243], ["O", 0.0318, 0.9268, 0.478], ["O", 0.5337, 0.084, 0.5815], ["N", 0.2933, 0.7693, 0.0069], ["N", 0.5784, 0.1235, 0.3531], ["Sc", 0.2044, 0.1403, 0.1487], ["Ba", 0.3983, 0.5412, 0.113], ["O", 0.1997, 0.3941, 0.763], ["Ba", 0.2031, 0.6265, 0.8494], ["Sc", 0.1393, 0.4711, 0.6306], ["Sc", 0.7129, 0.2215, 0.4563], ["Sc", 0.8164, 0.538, 0.421], ["O", 0.3568, 0.5573, 0.6977], ["Sc", 0.8946, 0.648, 0.6691], ["N", 0.7709, 0.957, 0.4757], ["O", 0.458, 0.328, 0.413], ["Sc", 0.4573, 0.0084, 0.2447], ["Sc", 0.3757, 0.5893, 0.5348], ["Ba", 0.1495, 0.964, 0.9214], ["Sc", 0.8753, 0.8628, 0.8438], ["N", 0.9735, 0.5344, 0.3376], ["N", 0.7323, 0.2488, 0.6309], ["O", 0.8579, 0.1871, 0.3618], ["O", 0.4053, 0.982, 0.4268], ["O", 0.955, 0.1005, 0.6023], ["N", 0.8106, 0.4776, 0.7117], ["O", 0.1459, 0.7054, 0.2493], ["O", 0.2082, 0.1619, 0.9888], ["O", 0.9371, 0.8139, 0.6799], ["N", 0.6155, 0.1214, 0.8713], ["N", 0.8078, 0.6953, 0.8342], ["O", 0.6022, 0.8233, 0.5907], ["O", 0.9776, 0.0046, 0.8063], ["Sc", 0.6341, 0.7005, 0.4745], ["Ba", 0.7435, 0.417, 0.1818], ["O", 0.3556, 0.865, 0.2393], ["Sc", 0.6567, 0.0761, 0.0402], ["N", 0.5655, 0.7016, 0.0667], ["Sc", 0.556, 0.1928, 0.7106], ["Sc", 0.866, 0.5412, 0.873], ["Sc", 0.6431, 0.7287, 0.2227], ["O", 0.0216, 0.5281, 0.9388], ["Sc", 0.4605, 0.8261, 0.0101], ["Sc", 0.4362, 0.1495, 0.4599], ["O", 0.2552, 0.2087, 0.4557], ["O", 0.5013, 0.84, 0.8444], ["O", 0.5394, 0.4184, 0.221], ["O", 0.3858, 0.4229, 0.9356], ["O", 0.5549, 0.5593, 0.5478], ["O", 0.822, 0.0892, 0.0819], ["O", 0.6172, 0.2306, 0.1025], ["Ba", 0.9223, 0.7821, 0.3618], ["Sc", 0.8521, 0.1016, 0.7401], ["O", 0.9261, 0.9756, 0.2602], ["N", 0.7128, 0.3922, 0.4375], ["Sc", 0.7228, 0.7194, 0.9954], ["N", 0.6868, 0.5999, 0.3266], ["Ba", 0.6999, 0.3231, 0.8982], ["O", 0.5613, 0.3875, 0.7415], ["Sc", 0.036, 0.9476, 0.6481], ["Ba", 0.1988, 0.9936, 0.3786], ["Sc", 0.6027, 0.965, 0.4554], ["Ba", 0.1914, 0.1899, 0.6676], ["N", 0.576, 0.8245, 0.3495], ["O", 0.2151, 0.4349, 0.2627], ["O", 0.3464, 0.7488, 0.5219], ["O", 0.7778, 0.5357, 0.0116], ["Ba", 0.9826, 0.6372, 0.1098], ["Sc", 0.912, 0.1279, 0.2106], ["O", 0.9031, 0.2559, 0.8191], ["Sc", 0.2984, 0.3519, 0.3831], ["Sc", 0.9067, 0.0391, 0.4473], ["O", 0.0333, 0.3532, 0.5885]]}, "structure_after_r2scan": {"lattice_angstrom": [[11.535, 0.052, 0.026], [0.052, 11.718, -0.228], [0.026, -0.228, 12.42]], "sites_fractional": [["Sc", 0.7651, 0.8522, 0.6177], ["Sc", 0.3899, 0.7807, 0.365], ["Sc", 0.8877, 0.3145, 0.6777], ["N", 0.7992, 0.6796, 0.5274], ["Sc", 0.6336, 0.9473, 0.8405], ["Sc", 0.6763, 0.4243, 0.5951], ["N", 0.7711, 0.9631, 0.7429], ["N", 0.7371, 0.897, 0.9668], ["N", 0.4024, 0.2016, 0.7421], ["Sc", 0.2475, 0.8184, 0.1591], ["Ba", 0.4152, 0.1793, 0.9499], ["Ba", 0.0822, 0.3158, 0.915], ["O", 0.2464, 0.9914, 0.1646], ["O", 0.9778, 0.8216, 0.9945], ["Ba", 0.565, 0.6454, 0.7556], ["O", 0.0527, 0.584, 0.6846], ["O", 0.2262, 0.4841, 0.4712], ["Ba", 0.3946, 0.916, 0.6547], ["Sc", 0.864, 0.9009, 0.0923], ["O", 0.7881, 0.7586, 0.1484], ["O", 0.5072, 0.9983, 0.0711], ["O", 0.0579, 0.1782, 0.2385], ["Sc", 0.1642, 0.5745, 0.3392], ["Sc", 0.3837, 0.38, 0.7597], ["Sc", 0.5264, 0.2517, 0.2285], ["O", 0.1847, 0.9643, 0.7266], ["Ba", 0.0167, 0.3373, 0.3884], ["Sc", 0.5593, 0.4862, 0.3653], ["O", 0.4121, 0.5988, 0.3601], ["N", 0.3599, 0.1975, 0.2326], ["O", 0.0191, 0.9949, 0.5249], ["O", 0.5194, 0.0854, 0.5503], ["N", 0.2857, 0.753, 0.0138], ["N", 0.5794, 0.1132, 0.3244], ["Sc", 0.2071, 0.1578, 0.1565], ["Ba", 0.393, 0.5327, 0.0974], ["O", 0.2016, 0.3716, 0.7545], ["Ba", 0.1935, 0.6384, 0.8407], ["Sc", 0.1517, 0.4632, 0.6279], ["Sc", 0.6996, 0.2343, 0.4288], ["Sc", 0.8212, 0.556, 0.4031], ["O", 0.3329, 0.5392, 0.6792], ["Sc", 0.8882, 0.6366, 0.6673], ["N", 0.7702, 0.9528, 0.4875], ["O", 0.4741, 0.3244, 0.4021], ["Sc", 0.4297, 0.0081, 0.2208], ["Sc", 0.3714, 0.5848, 0.5268], ["Ba", 0.1608, 0.9559, 0.9362], ["Sc", 0.875, 0.8471, 0.8513], ["N", 0.9866, 0.5612, 0.3296], ["N", 0.7374, 0.2411, 0.5925], ["O", 0.8608, 0.1698, 0.39], ["O", 0.3741, 0.9811, 0.3845], ["O", 0.9443, 0.1383, 0.6831], ["N", 0.8044, 0.4751, 0.6978], ["O", 0.2015, 0.7392, 0.2952], ["O", 0.2005, 0.1663, 0.002], ["O", 0.9423, 0.8113, 0.6871], ["N", 0.6471, 0.125, 0.8722], ["N", 0.8044, 0.6806, 0.8299], ["O", 0.5976, 0.8026, 0.6198], ["O", 0.9707, 0.0051, 0.8519], ["Sc", 0.6255, 0.7047, 0.4784], ["Ba", 0.7488, 0.4249, 0.1701], ["O", 0.413, 0.829, 0.1983], ["Sc", 0.6645, 0.0784, 0.0396], ["N", 0.5646, 0.6869, 0.0566], ["Sc", 0.5654, 0.1902, 0.6853], ["Sc", 0.8746, 0.5218, 0.8648], ["Sc", 0.6261, 0.7343, 0.2229], ["O", 0.033, 0.527, 0.9345], ["Sc", 0.4579, 0.819, 0.0143], ["Sc", 0.4261, 0.1483, 0.4282], ["O", 0.2553, 0.2174, 0.4454], ["O", 0.4853, 0.8471, 0.8499], ["O", 0.5377, 0.4233, 0.2136], ["O", 0.419, 0.4109, 0.9137], ["O", 0.551, 0.555, 0.5366], ["O", 0.8211, 0.0765, 0.1133], ["O", 0.6178, 0.2392, 0.0881], ["Ba", 0.9407, 0.8108, 0.4011], ["Sc", 0.8369, 0.1093, 0.8148], ["O", 0.9618, 0.938, 0.2371], ["N", 0.7263, 0.4019, 0.4148], ["Sc", 0.7245, 0.7055, 0.9961], ["N", 0.6809, 0.6088, 0.3184], ["Ba", 0.6507, 0.3564, 0.902], ["O", 0.5573, 0.3736, 0.705], ["Sc", 0.0208, 0.9646, 0.6878], ["Ba", 0.1583, 0.018, 0.3732], ["Sc", 0.6079, 0.9749, 0.4317], ["Ba", 0.1946, 0.1779, 0.6466], ["N", 0.5663, 0.8187, 0.3657], ["O", 0.2176, 0.4408, 0.2477], ["O", 0.3499, 0.7504, 0.5212], ["O", 0.791, 0.5327, 0.0056], ["Ba", 0.9911, 0.6359, 0.1109], ["Sc", 0.9091, 0.0951, 0.2466], ["O", 0.8729, 0.299, 0.8435], ["Sc", 0.3077, 0.3457, 0.3514], ["Sc", 0.8641, 0.0879, 0.5372], ["O", 0.0339, 0.3425, 0.589]]}, "run_times": ["r²SCAN and HSE06 on the channel's crystal in our DFT code (8 atoms): 41 s on 16 vCPUs (AMD EPYC).", "melt and quench of the insulator on the channel with PET-MAD, 10 runs (229 atoms): 680 to 1,162 s each on 16 vCPUs (AMD EPYC, Intel Xeon).", "r²SCAN relaxation of the stack in our DFT code, 10 runs (229 atoms): 217 to 605 s each on 16 vCPUs (AMD EPYC, Intel Xeon).", "melt, quench and vibrations of the glass with PET-MAD, on its energy's gradient, 6 runs (102 atoms): 3,028 to 4,503 s each on 4 vCPUs (AMD EPYC).", "r²SCAN relaxation of the glass in our DFT code, 6 runs (102 atoms): 154 to 413 s each on 16 vCPUs (AMD EPYC).", "levels of the glass in our DFT code, once with HSE06 and twice with dielectric-dependent PBE0, 6 runs (102 atoms): 283 to 352 s each on 16 vCPUs (AMD EPYC)."]}